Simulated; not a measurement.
{"formula": "Ag8SiS6", "space_group": "Pna2_1", "property": "the band gap in LAK, TASK, mTASK or HLE17, semilocal stand-ins for a hybrid", "method": {"name": "a meta-GGA made for gaps, starting from the crystal as relaxed in r²SCAN", "program": "VASP 6.6.1", "settings": {"functional": "HLE17"}, "run_in": "HLE17", "in_general": "Each meta-GGA is self-consistent on the ground state's structure and magnetic order, without spin–orbit coupling. Against measured gaps, our mean signed errors for s–p semiconductors and for insulators over 4.5 eV were: TASK +0.1 and −0.5 eV, mTASK +0.4 and +0.5, LAK −0.2 and −2.4, HLE17 −0.3 and −1.7, and r²SCAN −0.6 and −2.5. All were low for oxides with empty d shells, and TASK averaged −0.7 in oxides and fluorides. VASP gives the levels, and our own scripts find the band edges. Any check in GPAW calls Libxc through a wrapper of our own for LAK and HLE17, and makes some of its PAW files afresh.", "caveats": ["HLE17's authors scaled its exchange and correlation empirically, partly to match semiconductors' measured band gaps, and this crystal may have been among those used."]}, "values": {"band_gap_in_HLE17_in_eV": 1.36, "excess_of_the_least_direct_gap_over_the_band_gap_in_HLE17_in_eV": 0}, "structure": {"cell": {"a": 15.084, "b": 7.463, "c": 10.571}, "sites": [["Ag", "4a", 0.0125, 0.0155, 0], ["Ag", "4a", 0.0611, 0.2333, 0.2249], ["Ag", "4a", 0.0684, 0.5717, 0.9063], ["Ag", "4a", 0.0888, 0.607, 0.5813], ["Ag", "4a", 0.1325, 0.2682, 0.7569], ["Ag", "4a", 0.2243, 1.0028, 0.9708], ["Ag", "4a", 0.2308, 0.8765, 0.5767], ["Ag", "4a", 0.2404, 0.6299, 0.7915], ["Si", "4a", 0.1233, 0.732, 0.2378], ["S", "4a", 0.0075, 0.7275, 0.1214], ["S", "4a", 0.1137, 0.8259, 0.7559], ["S", "4a", 0.1214, 0.502, 0.3589], ["S", "4a", 0.1204, 0.269, -0.0058], ["S", "4a", 0.1275, 0.9642, 0.3579], ["S", "4a", 0.236, 0.728, 0.1166]], "relaxed_in": "r²SCAN", "starting_structure": "a measured one from the Crystallography Open Database"}, "notes_on_the_results": {"notes": ["Band gap in HLE17, by VASP, on the structure that r²SCAN gave: 1.36 eV, direct, at Γ.", "Band gap in r²SCAN itself, by our DFT code in the ground state: 1.08 eV, direct, at Γ."]}, "run_times": {"this_calculation": ["VASP, HLE17 ground state and band-edge search (60 atoms, 12 k-points): 2.9 h on 16 vCPUs (Intel Xeon)."]}}